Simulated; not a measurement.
{"formula": "Cs2PaBr5Cl", "space_group": "I4mm", "property": "electric field gradients and quadrupole couplings", "method": {"name": "r²SCAN+rVV10", "program": "dft", "known_error": "In our tests on 74 crystals, none a known magnet or with a U, 83 quadrupole couplings lay typically 10% from the measured ones, but small ones can be far off, and in four salts with nearly degenerate d orbitals Fe's Mössbauer splittings were mostly 1.6 to 3 times too large."}, "notes": ["The gradients are for atoms at rest. Vzz is the tensor's principal value of largest size. A coupling is the size of eQVzz/h, for the isotope's tabulated quadrupole moment Q (Stone, IAEA, INDC(NDS)-0833, 2021). A site's number counts its element's sites in the structure's order.", "Spin–orbit coupling is left out, which can move the gradients at and beside Pa. In our tests it moved some heavy elements' by next to nothing, and Bi's in Bi₂Se₃ by over half.", "The gradients are those of the magnetic state, whose order, uneven filling of the orbitals or slight distortion can give a site a gradient or an asymmetry that the structure's symmetry forbids. Where it makes a site's atoms differ, the largest is given. An NQR line leaves out the hyperfine field of that order, which would split it.", "The remaining notes are on the crystal's structure and ground state.", "Few compounds of Pa have been made, so a missing competing phase is likelier than usual.", "A partly filled 5f shell has several states in r²SCAN, and a calculation can end in one that is up to 0.1 eV per atom above the lowest, with another gap and another ranking of the magnetic orders.", "r²SCAN puts the filled 5f levels of protactinium too high and the empty ones too low, so the real gap may be much wider than r²SCAN's, as it was by 1.5 to 2 eV in our tests of three dioxides.", "With spin–orbit coupling a gap in r²SCAN+rVV10 is usually too narrow, so it needn't be nearer the real one than the gap without.", "r²SCAN+rVV10 can choose the wrong magnetic order, or give one to a crystal that really has none."], "caution": "The crystal's structure or ground state is in some doubt; see the notes after the results.", "values": {"sites": {"Cs": {"Vzz_1e21_V_per_m2": 0.92, "asymmetry": 0.09, "isotope": "133Cs", "quadrupole_coupling_size_MHz": 0.076, "highest_NQR_line_MHz": 0.016}, "Pa": {"Vzz_1e21_V_per_m2": null}, "Br1": {"Vzz_1e21_V_per_m2": 3.06, "asymmetry": 0.0, "isotope": "79Br", "quadrupole_coupling_size_MHz": 22.8, "highest_NQR_line_MHz": 11.4}, "Br2": {"Vzz_1e21_V_per_m2": 3.29, "asymmetry": 0.1, "isotope": "79Br", "quadrupole_coupling_size_MHz": 24.5, "highest_NQR_line_MHz": 12.3}, "Cl": {"Vzz_1e21_V_per_m2": 0.93, "asymmetry": 0.0, "Vzz_axis": "along c (towards a neighbouring Pa)", "isotope": "35Cl", "quadrupole_coupling_size_MHz": 1.83, "highest_NQR_line_MHz": 0.915}}}, "structure": {"cell": {"a": 7.785, "c": 10.9}, "sites": [["Cs", "4b", 0, 0.5, 0], ["Pa", "2a", 0, 0, 0.2478], ["Br", "2a", 0, 0, 0.5042], ["Br", "8c", 0.2541, 0.2541, 0.2509], ["Cl", "2a", 0, 0, 0.0069]], "relaxed_in": "r²SCAN+rVV10", "starting_structure": "a calculated one from the Alexandria database"}, "ground_state": {"method": "r²SCAN+rVV10", "program": "dft", "energy_above_hull_meV_per_atom": 3, "magnetic_order": "ferromagnetic", "kind_of_order_is_decided_in_this_method": false}, "notes_on_the_results": {"notes": ["In 10²¹ V/m², Vzz comes out as −6.85 (asymmetry 0.00) at Pa. That isn't given as a value, since the f shell may be partly filled, and this calculation can't be relied on for which of its orbitals are filled.", "By Löwdin's projections, Cl's p orbital along the axis of Vzz holds 1.75 electrons, and the two across it 1.80 each on average. These counts move charge from anions to cations, so they compare only between sites with like neighbours, and to about 0.03 electron. In our tests an imbalance of under 0.2 electron followed the gradient poorly.", "The remaining notes are on the crystal's structure and ground state.", "The ground state's moments on protactinium are the spins alone, without the orbital moments that spin–orbit coupling brings. The real moments on protactinium, and their order, may be quite different, or they may vanish.", "The magnetic order is undecided, since the lowest states are too close to rank with confidence. The spins lie 7.7 Å or more apart and hardly couple, so they would be paramagnetic at all but the lowest temperatures.", "The gap depends on the order: in r²SCAN+rVV10 and on the same k-points, another state, with opposed spins and no net moment, has a gap that is 0.06 eV wider."]}, "run_times": {"this_property": ["r²SCAN+rVV10 single point with electric field gradients (9 atoms, 128 k-points, spin-polarised): 1.8 min on 4 vCPUs (Intel Xeon).", "r²SCAN+rVV10 single point (9 atoms, 128 k-points, spin-polarised): 96 s on 4 vCPUs (Intel Xeon).", "Together these used 13 vCPU-minutes."]}}